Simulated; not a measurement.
{"material": "amorphous Sb₃₆Te₃₉Se₂₅", "family": "selector and phase-change alloys", "design": {"base": "Sb", "second": "Te", "second_percent": 39, "third": "Se", "third_percent": 25, "fourth": null, "fourth_percent": 0}, "nominal_atomic_percent": {"Sb": 36.0, "Se": 25.0, "Te": 39.0}, "method": "One cell of this glass, which learned potentials quenched from the melt and DFT then relaxed. One cell's values scatter about the glass's. The melts were cooled under a load, which was chosen to bring six trial glasses near their measured densities. So fast a quench leaves more disorder than a real glass has, and the composition may really crystallise or unmix. VASP then calculated the cells in r²SCAN+rVV10 at one k-point, without spin. A cell counts as relaxed if no force is over 0.15 eV/Å. A learned potential proposes how the ions follow a strain or a field, and directions in which it slides are pinned. That can leave one cell's modulus a fifth too high. The moduli are Voigt's averages, an upper bound. Neighbours are counted within 0.4 Å of the sum of their covalent radii but not across four-membered rings, and their means are over the atoms. The mean bond length averages each kind of bond's median. The formation energy is from the elements' crystals and molecules, whose runs had their own cutoff and k-meshes, with no correction. The electrons' responses are plain r²SCAN's. The spectrum is of independent electrons on a finer mesh, with the empty bands raised by HSE06's shift. Tauc's line is fitted where α is 100,000 to 400,000 per cm. The index is at 1550 nm, from that spectrum alone. The index leaves out the defects' absorption, below the Tauc gap or under 0.25 eV in r²SCAN. A nearly gapless cell's index can be a fifth from the others'.", "check_against_measurements": {"summary": "Against measurements on chalcogenide films and glasses, this method's mean error, and its root-mean-square error in a change, were: density 3% low and 4% (32 cases, and 1 with no value); Young's modulus 14% low and 20% (32 cases); index 7% high and 11% (18 cases); dielectric constant κ 4% high and 24% (8 cases, and 2 with no value); Tauc gap 22% low and 29% (27 cases). Over amorphous materials of all sorts, they were 1% high and 2% for 50 bond lengths, and 1% high and 13% for 53 coordination numbers. Between like materials the Tauc gap did no better than predicting no change. There were too few cases to judge dielectric constant κ. No formation energy or thermal conductivity was compared.", "properties": {"density": {"bar": "met", "least_change_taken_as_resolved": "10%"}, "Young's modulus": {"bar": "missed, with an error in a change of 20%, against a bar of 13% and 44% for predicting no change", "least_change_taken_as_resolved": "22%"}, "refractive index": {"bar": "missed, with an error in a change of 11%, against a bar of 3.5% and 22% for predicting no change", "least_change_taken_as_resolved": "13%"}, "mean bond length": {"bar": "missed, with an error in a change of 2.7% among films, against a bar of 2% and 22% for predicting no change", "least_change_taken_as_resolved": "4%"}, "mean coordination number": {"bar": "missed, with an error in a change of 13% (15% among films), against a bar of 10% and 69% for predicting no change", "least_change_taken_as_resolved": "17%"}}, "failed": {"Tauc gap, between like materials": "an error in a change of 29%, against a bar of 9% and 24% for predicting no change"}}, "atoms_in_the_cell": {"Sb": 36, "Se": 25, "Te": 39}, "density_g_per_cm3": 5.566, "youngs_modulus_gpa": 21.374, "mean_coordination": 2.62, "mean_bond_length_angstrom": 2.8, "formation_energy_ev_per_atom": -0.075, "bulk_modulus_gpa": 18.036, "shear_modulus_gpa": 8.205, "failures": [], "structure_from_the_learned_potential": {"cubic_cell_side_angstrom": 14.828, "positions_angstrom": {"Sb": [[5.485, 3.672, 7.301], [3.419, 1.533, 3.832], [0.816, 10.873, 12.72], [4.655, 13.235, 12.148], [3.013, 5.943, 5.159], [8.449, 8.727, 11.346], [11.867, 0.468, 0.451], [10.839, 7.939, 2.588], [9.13, 2.287, 2.932], [7.176, 6.682, 4.735], [3.92, 6.043, 12.266], [10.473, 14.81, 5.41], [5.548, 5.435, 0.851], [4.443, 9.081, 2.691], [6.099, 0.274, 3.64], [11.829, 9.763, 14.006], [6.404, 2.19, 13.382], [0.362, 4.235, 12.761], [13.44, 12.899, 7.654], [5.813, 7.259, 8.742], [1.512, 11.818, 1.595], [12.441, 5.28, 9.613], [9.8, 11.969, 8.337], [14.642, 0.769, 5.111], [0.842, 1.193, 0.09], [9.817, 7.983, 7.514], [8.309, 1.016, 9.935], [7.97, 9.945, 0.759], [5.232, 14.582, 7.995], [7.083, 10.763, 5.457], [14.558, 8.645, 2.558], [10.731, 3.238, 12.547], [3.954, 10.743, 8.24], [12.691, 9.565, 10.064], [12.722, 13.294, 11.629], [10.165, 3.864, 6.438]], "Se": [[2.471, 10.574, 3.657], [6.721, 2.244, 1.904], [3.915, 5.429, 8.513], [11.801, 2.35, 5.082], [1.89, 14.265, 4.22], [13.721, 12.379, 13.894], [9.308, 12.248, 5.736], [5.078, 4.386, 4.754], [6.933, 6.597, 11.024], [2.276, 13.256, 13.16], [14.048, 0.235, 1.896], [10.59, 7.597, 10.202], [1.812, 9.72, 0.085], [7.073, 7.301, 2.088], [12.689, 8.201, 4.368], [1.442, 6.621, 12.787], [14.437, 11.949, 10.166], [13.76, 8.748, 12.475], [12.878, 7.633, 0.786], [7.692, 5.891, 7.504], [13.904, 11.123, 2.306], [8.95, 8.683, 4.85], [10.463, 3.545, 9.863], [4.863, 7.479, 14.232], [11.866, 5.777, 6.914]], "Te": [[11.356, 14.558, 8.609], [4.818, 8.597, 5.498], [12.687, 5.515, 12.689], [10.406, 10.702, 1.969], [5.829, 2.266, 10.542], [5.812, 13.403, 0.038], [7.76, 4.589, 13.87], [0.527, 0.151, 7.791], [11.067, 3.108, 0.945], [1.372, 10.819, 7.088], [0.176, 7.593, 9.438], [12.892, 13.323, 4.76], [9.681, 7.765, 13.859], [2.856, 6.521, 2.432], [7.346, 13.196, 9.708], [13.12, 1.604, 12.738], [3.484, 0.671, 1.023], [6.422, 11.524, 2.745], [14.042, 4.397, 3.149], [10.609, 11.269, 11.533], [3.755, 3.598, 13.736], [4.799, 12.735, 5.899], [9.719, 14.274, 2.632], [3.141, 13.211, 9.456], [1.744, 0.807, 11.425], [11.913, 10.1, 7.204], [7.693, 9.834, 8.469], [1.38, 3.303, 10.051], [0.98, 3.927, 1.081], [9.118, 0.634, 12.592], [0.622, 8.203, 6.801], [13.633, 2.746, 9.162], [8.1, 12.228, 13.772], [7.474, 1.414, 5.853], [3.289, 1.871, 7.025], [5.325, 10.463, 12.154], [9.53, 5.123, 3.971], [3.19, 9.315, 10.776], [0.845, 3.893, 5.316]]}}, "structure_relaxed_by_dft": {"cubic_cell_side_angstrom": 15.01, "positions_angstrom": {"Sb": [[5.565, 3.926, 7.552], [3.362, 1.656, 3.809], [0.758, 10.375, 12.948], [4.915, 13.353, 12.209], [2.989, 6.158, 5.517], [8.72, 9.058, 11.31], [11.851, 0.514, 0.399], [10.923, 7.879, 2.374], [9.244, 2.409, 3.04], [7.237, 6.848, 4.777], [4.371, 5.774, 12.611], [10.587, 0.113, 5.588], [5.702, 5.597, 1.05], [4.542, 9.667, 2.662], [6.102, 0.459, 3.775], [12.005, 9.806, 14.118], [6.315, 2.215, 13.82], [0.628, 4.426, 12.332], [13.637, 12.901, 7.658], [5.792, 7.619, 8.944], [1.208, 11.856, 1.546], [13.041, 4.027, 8.843], [9.861, 12.214, 8.479], [14.612, 1.131, 4.891], [0.891, 1.467, 0.247], [9.791, 8.021, 7.601], [8.086, 1.151, 10.182], [8.076, 10.116, 0.51], [5.233, 14.908, 8.174], [7.201, 10.858, 5.517], [14.536, 8.654, 2.863], [10.905, 3.407, 12.399], [4.003, 11.175, 8.019], [12.842, 9.492, 10.023], [13.253, 13.2, 11.806], [9.906, 4.041, 6.677]], "Se": [[2.558, 11.032, 3.621], [6.798, 2.424, 2.057], [3.922, 5.702, 8.75], [11.792, 2.502, 5.438], [1.751, 14.637, 4.483], [14.09, 12.055, 14.072], [9.167, 12.617, 5.954], [5.059, 4.575, 5.055], [6.963, 7.058, 11.204], [2.601, 12.943, 13.538], [14.129, 0.072, 1.644], [10.643, 7.623, 10.217], [1.612, 9.585, 0.325], [7.168, 7.491, 2.163], [12.45, 8.286, 4.415], [1.924, 6.677, 12.211], [14.71, 11.747, 10.258], [13.851, 8.524, 12.58], [13.085, 7.683, 0.835], [7.861, 6.033, 7.685], [13.963, 11.163, 2.675], [8.952, 8.898, 4.901], [10.85, 2.932, 9.777], [4.782, 7.483, 14.521], [11.781, 5.793, 7.234]], "Te": [[11.714, 14.643, 8.819], [4.78, 8.846, 5.428], [13.287, 5.587, 11.197], [10.465, 10.655, 1.884], [5.557, 2.148, 10.995], [6.109, 13.569, 14.848], [7.588, 4.719, 14.016], [0.742, 0.201, 7.401], [11.072, 3.153, 0.948], [1.336, 11.049, 7.076], [14.771, 7.493, 8.825], [12.983, 13.695, 4.876], [9.664, 8.005, 13.924], [2.904, 6.665, 2.707], [7.468, 13.415, 10.052], [13.18, 1.835, 13.015], [3.279, 0.342, 1.231], [6.578, 11.737, 2.829], [14.315, 5.001, 3.446], [10.929, 11.441, 11.709], [3.689, 3.519, 14.243], [5.014, 13.126, 5.988], [9.894, 14.589, 2.771], [3.116, 13.391, 9.536], [1.245, 14.953, 12.775], [11.945, 10.374, 7.318], [7.751, 10.054, 8.58], [1.743, 3.373, 9.93], [1.333, 4.594, 1.623], [9.206, 1.051, 12.772], [0.533, 8.532, 6.365], [14.726, 1.37, 9.848], [8.541, 12.497, 13.976], [7.441, 1.578, 6.033], [3.365, 1.99, 7.194], [5.456, 10.523, 12.244], [9.611, 5.315, 4.159], [3.679, 9.297, 10.519], [0.721, 4.131, 5.659]]}}, "run_times": ["melt and quench on a learned NEP in LAMMPS, and an anneal on PET-MAD-S 1.6, 6 runs (100 atoms): 1,022 to 1,081 s each on 4 vCPUs (AMD EPYC).", "r²SCAN+rVV10 relaxation in VASP, 5 runs (100 atoms): 841 to 3,824 s each on 16 vCPUs (AMD EPYC, Intel Xeon).", "r²SCAN response to a field in VASP, with no result: 11,046 s on 16 vCPUs (AMD EPYC).", "r²SCAN+rVV10 elastic constants in VASP, 5 runs (100 atoms): 862 to 1,551 s each on 16 vCPUs (AMD EPYC).", "HSE06 levels in VASP, 3 runs (100 atoms): 236 to 274 s each on 16 vCPUs (AMD EPYC, Intel Xeon).", "r²SCAN optical spectrum in VASP, 3 runs (100 atoms): 423 to 1,090 s each on 16 vCPUs (AMD EPYC, Intel Xeon).", "r²SCAN response to a field in VASP, 2 runs (100 atoms): 3,362 to 4,773 s each on 16 vCPUs (AMD EPYC).", "r²SCAN+rVV10 force constants in VASP, 2 runs (100 atoms): 662 to 690 s each on 16 vCPUs (AMD EPYC)."]}